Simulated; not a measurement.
{"formula": "Rb3Mn2S4", "space_group": "C2/c", "property": "relaxed structure and formation energy", "method": {"name": "r²SCAN+rVV10", "program": "dft"}, "notes": ["A learned potential took the relaxation's first steps, and DFT finished it. No distortion of lower symmetry was looked for, except any that an order of spins or orbitals brings, so the crystal may be unstable against one.", "The hull is built from a list of measured and predicted phases of these elements, in the same method. Most of those were relaxed by a learned potential and then loosely by DFT, which in a few left the potential's cell as it was.", "In our tests the cohesive energies of 22 transition metals missed by 0.4 eV per atom on average, and a compound carries its elements' errors in proportion.", "The states at the Fermi level are averaged over about 0.1 eV.", "A label such as Rb1 counts that element's sites, in the structure's order.", "The formation energy is relative to bcc Rb, antiferromagnetic δ-Mn (lower in r²SCAN+rVV10 than its usual form) and orthorhombic S₈.", "Our list of phases has no other structure of this formula, so none was compared.", "r²SCAN+rVV10 can give a metal moments that are too large, or that the real one lacks, and can choose the wrong order."], "values": {"formation_energy_eV_per_atom": -1.248, "energy_above_hull_meV_per_atom": 32, "cohesive_energy_eV_per_atom": 3.66, "band_gap_eV": 0.0, "states_at_fermi_level_per_eV_per_atom": 0.37, "unenhanced_sommerfeld_coefficient_mJ_per_K2_per_mol_of_atoms": 0.87, "density_g_per_cm3": 3.29, "volume_Å3_per_atom": 27.77, "magnetic_order": "antiferromagnetic", "kind_of_order_is_decided_in_this_method": true, "net_moment_μB_per_formula_unit": 0.0, "dimensions_of_bonding": 3, "is_polar": false, "nearest_neighbours_Å": {"Mn–S": 2.34, "Rb–S": 3.2}, "neighbours": {"Rb1": "6 S (2 at 3.20, 2 at 3.34 and 2 at 3.37 Å)", "Rb2": "6 S at 3.26 to 3.52 Å", "Mn": "4 S at 2.34 to 2.37 Å and 1 Mn at 2.93 Å [MnS₄ tetrahedron, angles 100 to 117°]", "S1": "2 Mn at 2.36 and 2.37 Å (77° apart) and 5 Rb at 3.30 to 3.52 Å", "S2": "2 Mn at 2.34 and 2.35 Å (130° apart) and 4 Rb at 3.20 to 3.37 Å"}, "shortest_distances_of_other_pairs_Å": {"Rb–Mn": 3.66, "Rb–Rb": 3.71}, "lowest_mixture_of_other_formulas": [{"formula": "Rb2MnS2", "space_group": "Ibam", "share_of_atoms": 0.486, "formation_energy_eV_per_atom": -1.339, "structure_is_from": "the Materials Project"}, {"formula": "Rb2Mn3S4", "space_group": "Ibam", "share_of_atoms": 0.375, "formation_energy_eV_per_atom": -1.315, "structure_is_from": "the Materials Project"}, {"formula": "Rb2S3", "space_group": "Cmc2_1", "share_of_atoms": 0.139, "formation_energy_eV_per_atom": -0.976, "structure_is_from": "the Materials Project"}], "energy_above_that_mixture_meV_per_atom": 32}, "structure": {"cell": {"a": 14.259, "b": 10.525, "c": 6.673, "beta": 93.55}, "sites": [["Rb", "4e", 0, 0.096, 0.25], ["Rb", "8f", 0.1156, 0.3646, 0.5288], ["Mn", "8f", 0.2138, 0.1244, 0.9403], ["S", "8f", 0.1284, 0.3093, 0.0164], ["S", "8f", 0.1757, 0.063, 0.6083]], "relaxed_in": "r²SCAN+rVV10", "before_relaxation": {"source": "a calculated one from the Alexandria database", "space_group": "C2/c", "cell": {"a": 14.267, "b": 10.742, "c": 6.99, "beta": 95.41}, "sites": [["Rb", "4e", 0, 0.0989, 0.25], ["Rb", "8f", 0.1233, 0.3632, 0.5486], ["Mn", "8f", 0.2106, 0.1199, 0.9374], ["S", "8f", 0.1322, 0.3055, 0.0251], ["S", "8f", 0.1765, 0.0582, 0.6159]]}}, "notes_on_the_results": {"notes": ["Through its 4 S, Mn shares an edge with 1 Mn, and corners with 2 Mn (Mn–S–Mn 130°). That count leaves out Rb.", "The relaxed crystal is itself among the listed phases, one from Alexandria."], "on_the_method": {"known_error": "On compounds with a large volume per atom in our tests, it missed measured formation enthalpies by 0.06 eV per atom and volumes by 1.7% on average. Its competing phases and elements may have used any of our builds. Put on one zero, their energies agreed within 0.13 meV per atom in nine of ten, but about one magnetic run in fifty ended in another state."}}, "run_times": {"relaxation_and_ground_state": ["The learned potential PET-OMat, first guess at the structure, which DFT may not use (18 atoms): 7 s on 4 vCPUs (Intel Xeon).", "r²SCAN+rVV10 single point, 13 runs (spin-polarised): from 6 s (18 atoms, 24 k-points) to 64 s (18 atoms, 192 k-points) on 16 vCPUs, summing to 6.8 min.", "r²SCAN+rVV10 relaxation, 2 runs (18 atoms, 80 k-points, spin-polarised, 6 steps): 36 to 65 s each on 16 vCPUs.", "r²SCAN+rVV10 single point with band energies (18 atoms, 192 k-points, bands at 155 k-points, spin-polarised): 55 s on 16 vCPUs (AMD EPYC).", "Together these used 2.5 vCPU-hours."]}}